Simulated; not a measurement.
{"material": "MoCoB", "space_group": "Pnma (62)", "method": "Plane-wave PAW DFT in our DFT code, on a perfect, fully ordered crystal, which may really be disordered, or stable only at another pressure or temperature. The main method, r²SCAN, relaxed it at 0 K within its space group, and searched its primitive cell for a lower electronic or magnetic state. Its Fermi surface is in r²SCAN, PBEsol, LAK (the meta-GGA of Lebeda, Aschebrock and Kümmel), HSE06 and r²SCAN with spin–orbit coupling, all from that structure and any moments, with no further search. Spin–orbit coupling is left out unless it's named. The interpolated bands were cut into sheets at a row of energies, for a thermal mean at 295 K, and Chambers's formula was summed over the electrons' semiclassical orbits on them, without magnetic breakdown. Except in any section on phonons, the scattering isn't calculated. Every state is assumed to have either the same mean free path λ or the same relaxation time, whose size then cancels from the weak-field Hall coefficient. In r²SCAN with spin–orbit coupling the sheets are the program's coarser ones, since the run with the usual ones failed. The Hall tensors for assumed scattering in r²SCAN with spin–orbit coupling, at 295 K, and any bands' parts of them, come instead from further runs, in which our own code summed the weak-field limit of Chambers's formula over the sheets' triangles, with no orbits. Those sheets were cut at the usual accuracy.", "definitions": "The Hall tensor R is that of E = (R B) × J, and is negative for electrons. Its mean is a third of its trace. The Hall density is 1/|eR|, from that mean, and counts the carriers only for a single round pocket. ρλ is the resistivity times an equal path, and its mean is that of the mean conductivity. The Hall mobility is the size of the mean R over the mean resistivity, so in an anisotropic metal it mixes directions. It's left out where the anisotropy is extreme, or puts it above the mobility for every choice of axes. The ballistic conductance is per area of the named plane. x lies along a, y in the plane of a and b, and z at right angles to both.", "tests": "Our tests, as shares of a Hall tensor's largest component (or of 0.5e-10 m³/C, if that is more), for assumed scattering: in the main method, finer meshes and sheets moved about 4,000 metals' tensors at 0 K by a median 0.3%, about one in 100 by over 10%, and the worst by 56%. Our own sum over the triangles stands in for the orbits where the usual sheets failed, where ρλ differs over tenfold between directions, or where the tensors at 0 and 295 K lie very far apart. In PBEsol, VASP with BoltzTraP2 repeated 131 cells of up to 8 atoms within a median 2.5% for equal paths and 5% for equal times, though a tenth were over about 20% off, and the worst 73%. The finer settings moved the mean transverse magnetoresistance at 100 T nm by a median 0.3% of itself and up to 20%, where it's over 0.001%. HSE06's k-mesh is twice as coarse as the others', and neither it nor the phonons' meshes were tested.", "lab_check": "Our Hall coefficients missed their lab check, which was fixed beforehand for equal paths. In 15 nonmagnetic compounds at room temperature, two of them silicides and none an aluminide, the main method's differed from the measured ones by a median 59%, with one sign wrong, and 5 of 14 elements' signs were wrong too. For equal times the compounds' differed by 57%, with no sign wrong. With the phonons' own scattering they differed by 39%, with no sign wrong, in the 14 that gave a value. Most of the measurements are of films or were read off figures, and three doubtful ones were left out. Other studies of three of our worst misses, which we looked for only afterwards, differ from those used by up to tenfold and lie nearer to ours, so these figures may overstate our errors up to twofold.", "series": ["Crystals in Pnma with 4 B, 4 Co and 4 X in the primitive cell: Hall coefficients"], "doubts": ["Some of these results are doubtful; see the notes after them."], "with_the_phonons'_scattering": "Its phonons weren't calculated, so its stability is unchecked too.", "Hall_coefficient_at_295_K_for_assumed_scattering_1e-10_m3_C": {"r²SCAN": {"equal_mean_free_paths": {"field along a": 7.64, "field along b": 8.52, "field along c": -1.28, "mean": 4.96}, "equal_relaxation_times": {"field along a": 9.96, "field along b": 14.5, "field along c": -5.38, "mean": 6.37}}, "PBEsol": {"equal_mean_free_paths": {"field along a": 8.18, "field along b": 9.49, "field along c": 0.08, "mean": 5.92}, "equal_relaxation_times": {"field along a": 9.32, "field along b": 15.4, "field along c": -5.58, "mean": 6.39}}, "LAK": {"equal_mean_free_paths": {"field along a": 6.29, "field along b": 5.74, "field along c": -5.38, "mean": 2.21}, "equal_relaxation_times": {"field along a": 9.33, "field along b": 11.8, "field along c": -6.71, "mean": 4.79}}, "HSE06": {"equal_mean_free_paths": {"field along a": 6.84, "field along b": 8.11, "field along c": -7.32, "mean": 2.54}, "equal_relaxation_times": {"field along a": 6.52, "field along b": 9.18, "field along c": -6.88, "mean": 2.94}}, "r²SCAN with spin–orbit coupling": {"equal_mean_free_paths": {"field along a": 6.91, "field along b": 8.78, "field along c": -1.27, "mean": 4.81}, "equal_relaxation_times": {"field along a": 9.73, "field along b": 14.7, "field along c": -6.04, "mean": 6.13}}}, "its_mean_for_equal_paths": {"sign": "All 5 methods with a value have it positive, though they share that assumption.", "range_across_methods_1e-10_m3_C": 3.71, "as_percent_of_their_mean_size": 91.0}, "from_that_mean": {"r²SCAN": {"sign": "as of holes", "Hall_density_1e22_per_cm3": 1.26, "Hall_density_per_atom": 0.127, "Hall_mobility_for_each_nm_of_path_cm2_V_s": 1.42}, "PBEsol": {"sign": "as of holes", "Hall_density_1e22_per_cm3": 1.06, "Hall_density_per_atom": 0.106, "Hall_mobility_for_each_nm_of_path_cm2_V_s": 1.75}, "LAK": {"sign": "as of holes", "Hall_density_1e22_per_cm3": 2.82, "Hall_density_per_atom": 0.284, "Hall_mobility_for_each_nm_of_path_cm2_V_s": 0.618}, "HSE06": {"sign": "as of holes", "Hall_density_1e22_per_cm3": 2.45, "Hall_density_per_atom": 0.247, "Hall_mobility_for_each_nm_of_path_cm2_V_s": 0.752}, "r²SCAN with spin–orbit coupling": {"sign": "as of holes", "Hall_density_1e22_per_cm3": 1.3, "Hall_density_per_atom": 0.131, "Hall_mobility_for_each_nm_of_path_cm2_V_s": 1.34}}, "by_band_in_r²SCAN_for_equal_paths": {"about": "The bands near the Fermi level, upwards in energy, but for those with next to no part. Two that a screw axis sticks together on a face of the zone count as one.", "bands": [{"percent_of_the_conductivity": 51.3, "part_of_the_mean_Hall_coefficient_1e-10_m3_C": 16.2}, {"percent_of_the_conductivity": 48.7, "part_of_the_mean_Hall_coefficient_1e-10_m3_C": -11.2}]}, "magnetoresistance": {"about": "The rise of the resistivity in a field, in % and to no finer than 0.001, for equal paths. It depends only on the field times the path. A mean is over fields and currents along x, y and z. These values have no lab check.", "transverse_mean": {"r²SCAN": {"100 T nm": 2.2, "1000 T nm": 64.0}, "PBEsol": {"100 T nm": 2.5, "1000 T nm": 75.0}, "LAK": {"100 T nm": 2.0, "1000 T nm": 56.0}, "HSE06": {"100 T nm": 1.5, "1000 T nm": 41.0}, "r²SCAN with spin–orbit coupling": {"100 T nm": 2.4, "1000 T nm": 65.0}}, "longitudinal_mean": {"r²SCAN": {"100 T nm": 0.74, "1000 T nm": 14.0}, "PBEsol": {"100 T nm": 0.8, "1000 T nm": 15.0}, "LAK": {"100 T nm": 0.69, "1000 T nm": 14.0}, "HSE06": {"100 T nm": 0.46, "1000 T nm": 9.8}, "r²SCAN with spin–orbit coupling": {"100 T nm": 0.56, "1000 T nm": 11.0}}, "in_r²SCAN_at_100_T_nm": {"field along x": {"current along x": 0.76, "current along y": 1.6, "current along z": 2.2}, "field along y": {"current along x": 2.2, "current along y": 0.59, "current along z": 1.7}, "field along z": {"current along x": 3.6, "current along y": 2.1, "current along z": 0.87}}}, "Fermi_surface": {"r²SCAN": {"rho_lambda_1e-16_ohm_m2": {"along a": 42.9, "along b": 25.8, "along c": 41.7, "mean": 34.9}, "mean_speed_1e5_m_s": 2.73, "ballistic_conductance_1e15_S_m2": {"(001)": 0.185, "(100)": 0.191, "(010)": 0.256, "(110)": 0.241, "(101)": 0.192, "(011)": 0.251, "(111)": 0.238}}, "PBEsol": {"rho_lambda_1e-16_ohm_m2": {"along a": 38.2, "along b": 25.7, "along c": 42.1, "mean": 33.7}, "mean_speed_1e5_m_s": 2.51, "ballistic_conductance_1e15_S_m2": {"(001)": 0.187, "(100)": 0.208, "(010)": 0.26, "(110)": 0.247, "(101)": 0.201, "(011)": 0.255, "(111)": 0.244}}, "LAK": {"rho_lambda_1e-16_ohm_m2": {"along a": 46.2, "along b": 26.7, "along c": 40.6, "mean": 35.8}, "mean_speed_1e5_m_s": 2.82, "ballistic_conductance_1e15_S_m2": {"(001)": 0.186, "(100)": 0.18, "(010)": 0.248, "(110)": 0.232, "(101)": 0.187, "(011)": 0.245, "(111)": 0.231}}, "HSE06": {"rho_lambda_1e-16_ohm_m2": {"along a": 39.5, "along b": 26.1, "along c": 39.7, "mean": 33.8}, "mean_speed_1e5_m_s": 3.89, "ballistic_conductance_1e15_S_m2": {"(001)": 0.193, "(100)": 0.204, "(010)": 0.256, "(110)": 0.245, "(101)": 0.2, "(011)": 0.254, "(111)": 0.241}}, "r²SCAN with spin–orbit coupling": {"rho_lambda_1e-16_ohm_m2": {"along a": 44.1, "along b": 26.3, "along c": 43.5, "mean": 35.8}, "mean_speed_1e5_m_s": 2.66, "ballistic_conductance_1e15_S_m2": {"(001)": 0.176, "(100)": 0.185, "(010)": 0.25, "(110)": 0.235, "(101)": 0.186, "(011)": 0.246, "(111)": 0.232}}}, "at_0_K": {"Hall_coefficient_1e-10_m3_C": {"r²SCAN": {"equal_mean_free_paths": {"field along a": 5.62, "field along b": 4.63, "field along c": -5.21, "mean": 1.68}, "equal_relaxation_times": {"field along a": 10.5, "field along b": 15.5, "field along c": -6.74, "mean": 6.41}}}, "largest_change_of_a_component_with_finer_meshes_and_sheets_in_r²SCAN": {"equal_mean_free_paths": {"1e-10_m3_C": 0.015, "percent_of_the_largest_component": 0.3}, "equal_relaxation_times": {"1e-10_m3_C": 0.025, "percent_of_the_largest_component": 0.2}}}, "copper_calculated_likewise": {"Hall_coefficient_at_295_K_1e-10_m3_C": {"with_the_phonons'_scattering": {"r²SCAN": -0.399, "PBEsol": -0.389, "RPBE": -0.477}, "equal_mean_free_paths": {"r²SCAN": -0.357, "PBEsol": -0.358, "LAK": -0.35, "HSE06": -0.375}, "equal_relaxation_times": {"r²SCAN": -0.452, "PBEsol": -0.453, "LAK": -0.444, "HSE06": -0.472}}, "transverse_magnetoresistance_at_100_T_nm_percent": {"r²SCAN": 0.027, "PBEsol": 0.027, "LAK": 0.027, "HSE06": 0.028}}, "structure_in_r²SCAN": {"conventional_cell": {"lengths_A": [5.7069, 3.2232, 6.5639], "angles_deg": [90.0, 90.0, 90.0]}, "primitive_vectors_A": [[5.7069, 0.0, 0.0], [0.0, 3.2232, 0.0], [0.0, 0.0, 6.5639]], "fractional_sites": [["Mo", 0.027, 0.25, 0.174], ["Mo", 0.473, 0.75, 0.674], ["Mo", 0.973, 0.75, 0.826], ["Mo", 0.527, 0.25, 0.326], ["Co", 0.1431, 0.25, 0.5577], ["Co", 0.3569, 0.75, 0.0577], ["Co", 0.8569, 0.75, 0.4423], ["Co", 0.6431, 0.25, 0.9423], ["B", 0.2732, 0.25, 0.8754], ["B", 0.2268, 0.75, 0.3754], ["B", 0.7268, 0.75, 0.1246], ["B", 0.7732, 0.25, 0.6246]]}, "notes_on_the_results": {"doubts": ["In HSE06 the program warned of a possible lower state, with a gap or unpaired spins, though true metals can get that warning too. None was searched for.", "In r²SCAN its bands' parts of the mean Hall coefficient for equal paths nearly cancel, so unequal scattering could change even its sign."]}, "run_times": ["r²SCAN relaxation of the crystal, with a search for lower electronic states, in our DFT code (12 atoms): 228 s on 32 vCPUs (AMD EPYC 9755).", "r²SCAN Fermi sheets at 295 K, with their orbits in a magnetic field, in our DFT code (12 atoms): 336 s on 16 vCPUs (AMD EPYC 9755).", "r²SCAN Fermi sheets at 0 K, with their orbits in a magnetic field, in our DFT code, 2 runs (12 atoms): 38 to 96 s each on 16 vCPUs (AMD EPYC 9755).", "PBEsol Fermi sheets at 295 K, with their orbits in a magnetic field, in our DFT code (12 atoms): 372 s on 16 vCPUs (AMD EPYC 9755).", "LAK Fermi sheets at 295 K, with their orbits in a magnetic field, in our DFT code (12 atoms): 232 s on 16 vCPUs (AMD EPYC 9755).", "HSE06 Fermi sheets at 295 K, with their orbits in a magnetic field, in our DFT code (12 atoms): 352 s on 16 vCPUs (AMD EPYC 9755).", "r²SCAN with spin–orbit coupling Fermi sheets at 295 K, with their orbits in a magnetic field, in our DFT code, in which at least one calculation stopped for want of memory: 289 s on 16 vCPUs (AMD EPYC 9755).", "r²SCAN with spin–orbit coupling Fermi sheets at 295 K, with their orbits in a magnetic field, in our DFT code (12 atoms): 63 s on 16 vCPUs (AMD EPYC).", "r²SCAN with spin–orbit coupling Fermi sheets at 295 K, for the sum over their triangles, in our DFT code, 2 runs (12 atoms): 176 to 269 s each on 16 vCPUs (AMD EPYC, Intel Xeon)."]}